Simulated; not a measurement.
{"material": "amorphous SiO₂/largely crystalline HfO₂ with an oxide layer of Tc, at 10.9×10¹⁴ cations/cm²", "family": "thinner and thicker dipole layers between amorphous silica and largely crystalline hafnia", "design": {"dopant": "Tc", "codopant": null, "share": 50, "cations": 12}, "added_cations_1e14_per_cm2": {"Tc": 10.88}, "method": "Learned potentials made this structure. NEP89 quenched the two films, and PET-MAD relaxed them, and then, with every mass set to 25 u, melted the middle of the stack at 5000 K, held it at 3200 K for 4.5 ps, cooled it to 1400 K in 9 ps and then to 100 K, and relaxed it. r²SCAN at 500 eV (PAW, Γ point, dipole correction) then relaxed it for up to 12 steps, towards 0.12 eV/Å. Atoms tagged 0 stayed where the potentials put them, and those tagged 2 moved as one body. The undoped stacks' and crystalline oxides' values were calculated beforehand in the DFT code, with the same PAW files. A threshold shift is the vacuum step of a blank, which is the same stack with a layer of HfO₂, less this stack's. In trials with Tc alone, at eight cations a cell, no chain of bonds joined the silica to the hafnia in 8 of 11 cells. The shift of such a cell is that of two separate faces with the oxide between them, and not of a bonded gate stack. The blank's layer has as many cations as this one. What HSE06 adds to the blank is taken from a blank with eight. No cell was tested for whether bonds still join the silica to the hafnia.", "check_against_measurements": "At this dose the method failed its check. With La, Al and Y, mean shifts from the blank were 0.37 V off, where predicting no shift gives 0.29, though the three came out in the measured order. From the stack with no layer, which wasn't the check's zero, they were 0.20 V off. The measured values were interpolated or scaled from other doses, and the other elements and quantities are unchecked at this one. No measured shift was compared for Tc.", "limits": "There is no silicon channel, gate metal or fixed charge, and the layer was put at the interface by hand. The potentials have no explicit long-range electrostatics. PET-MAD's energies favour large dipoles more than r²SCAN's do, so it probably exaggerates differences between layers. The slab's free faces can set its gap. The melt's height is fixed by an assumed volume for each oxide, which the added thickness mostly repeats.", "note": "This is one small glass. Its step scatters from glass to glass by 0.6 to 1.2 V, depending on the layer, so only the mean of many is a prediction. A state's shares are as the DFT code divides it among the atoms, and another division would give other shares.", "zero_of_the_shifts": "The blank only adds HfO₂ to HfO₂, which should shift nothing, yet its vacuum step lies 0.41 ± 0.05 V from that of the stack with no layer, for an unknown cause. So the zero of these shifts is unsure by about that much, and those from the blank were mostly more negative than the measured ones.", "r2SCAN": {"vacuum_step_hafnia_less_silica_eV": -1.012, "slab_gap_eV": 1.241, "highest_filled_state_shares": {"O": 0.92, "Si": 0.0, "Hf": 0.08, "Tc": 0.01}, "lowest_empty_state_shares": {"O": 0.47, "Si": 0.0, "Hf": 0.03, "Tc": 0.5}, "threshold_shift_V": -0.396, "largest_force_left_eV_per_angstrom": 0.415, "dopants": {"Tc": {"effective_coordination_number": 4.13, "oxygen_bond_angstrom": 1.738, "share_of_its_oxygens_on_Si": 0.08, "share_of_its_oxygens_on_Hf": 0.44}}, "Si_O_Si_bridges": 46, "oxygens_on_one_Si": 4, "O_O_bonds": 0}, "structure_from_the_learned_potentials": {"cell_angstrom": [10.5, 10.5, 35.0], "elements": "O O Si O O O O O O O Si O O O Si Si O O Si Si O O Si Si O O Si O Si Si O Si Si Si Si Si O Si Si O Si O Si O O O O O Si O O O O O O Si O O O O O O O Si O O Si O O O O O Hf O O Hf O O O O O Hf Hf Hf O Hf O O O O Hf O O O Hf O O Hf Hf O O O O O O O Hf O O O Hf Hf Hf O O O O O O O O Hf O O O Hf Hf Hf O Hf O Hf O O Hf O O O O Hf Hf Hf O O O Tc O Tc O O Tc O O O O O O Tc Tc O O O O O Tc Tc O O Tc O O O O O Tc O O O O Tc O O O O O O Tc O O O O O Tc O O O O O", "tags": "010111010010110100001001011111000111000000000101000011110111110111111000211212212211112222212211112211211212211121122121221121121222211211221221111111111111111111111111111111111111111111111111111111", "positions_angstrom": [[8.918, 8.432, 8.219], [2.959, 10.093, 12.079], [9.775, 1.052, 6.986], [5.383, 0.698, 10.892], [7.844, 10.299, 9.992], [7.83, 3.132, 15.302], [4.837, 8.443, 7.817], [0.652, 5.237, 11.486], [6.283, 1.078, 8.433], [0.777, 1.049, 6.398], [6.636, 8.015, 11.742], [5.702, 6.305, 5.389], [0.686, 0.363, 10.887], [4.788, 6.504, 9.819], [7.134, 6.383, 6.261], [1.347, 10.415, 12.294], [3.78, 4.45, 5.134], [2.109, 9.531, 5.273], [1.842, 8.138, 6.115], [5.511, 2.351, 7.787], [7.906, 8.663, 12.578], [2.535, 3.349, 7.088], [4.111, 5.93, 5.785], [7.886, 3.886, 10.224], [6.579, 3.515, 7.565], [9.663, 8.482, 10.652], [0.508, 1.454, 9.73], [4.518, 4.51, 11.826], [9.522, 8.369, 12.263], [8.406, 8.805, 9.685], [4.159, 5.885, 7.408], [8.142, 3.76, 7.287], [2.794, 3.078, 8.657], [1.283, 3.94, 10.802], [3.471, 3.726, 12.786], [9.79, 5.3, 12.36], [8.94, 2.442, 6.686], [2.239, 0.499, 5.971], [9.228, 8.556, 6.629], [8.087, 7.658, 5.859], [5.133, 6.892, 8.252], [8.111, 5.044, 6.262], [3.501, 2.99, 5.823], [4.367, 2.756, 8.856], [4.866, 2.257, 6.313], [0.104, 2.88, 10.414], [2.849, 6.98, 5.466], [6.475, 4.642, 10.147], [3.508, 9.333, 8.147], [3.264, 0.193, 7.253], [6.653, 6.576, 7.803], [2.259, 8.384, 7.684], [7.157, 7.894, 10.187], [8.962, 4.975, 21.355], [2.267, 3.219, 11.846], [4.3, 9.974, 11.144], [0.204, 7.961, 6.171], [2.189, 4.313, 9.508], [7.517, 2.315, 10.484], [6.195, 6.488, 12.097], [5.257, 8.86, 11.828], [0.277, 9.267, 12.836], [8.663, 4.085, 8.798], [6.739, 0.972, 10.002], [3.614, 9.644, 9.708], [8.64, 4.604, 11.467], [5.455, 5.543, 10.983], [1.966, 1.747, 9.09], [4.369, 1.207, 15.87], [9.102, 10.183, 6.376], [2.8, 1.732, 5.041], [9.939, 0.973, 8.605], [10.316, 7.923, 29.533], [6.008, 9.582, 24.063], [1.337, 7.811, 25.537], [6.816, 2.675, 29.535], [1.38, 5.084, 26.363], [1.569, 3.968, 29.907], [3.316, 1.2, 28.146], [5.151, 10.348, 26.329], [10.314, 9.174, 27.949], [3.316, 2.674, 29.533], [4.599, 8.681, 22.73], [1.637, 6.106, 24.268], [6.818, 6.839, 25.206], [6.881, 3.482, 25.87], [8.566, 1.529, 29.959], [3.316, 6.451, 28.147], [6.817, 6.45, 28.147], [8.564, 9.218, 29.907], [8.566, 5.338, 28.434], [8.421, 10.236, 26.074], [10.317, 6.452, 28.143], [1.565, 1.527, 29.957], [10.284, 9.084, 25.863], [6.832, 1.858, 24.38], [1.575, 2.502, 26.182], [1.565, 1.152, 24.633], [3.316, 7.924, 29.534], [5.066, 1.528, 29.959], [3.37, 9.969, 24.231], [7.949, 2.896, 19.754], [10.315, 1.201, 28.147], [4.601, 0.914, 22.255], [8.677, 2.479, 26.014], [5.066, 6.778, 29.959], [3.195, 3.707, 25.717], [6.815, 9.173, 27.951], [10.315, 3.925, 27.953], [8.32, 10.159, 22.795], [6.7, 8.855, 25.831], [10.276, 6.537, 20.95], [6.817, 7.923, 29.534], [0.439, 2.442, 19.952], [4.771, 4.664, 23.868], [5.062, 3.968, 29.908], [8.562, 3.97, 29.909], [2.434, 3.444, 18.343], [6.816, 1.201, 28.147], [8.63, 6.903, 23.08], [8.568, 6.777, 29.959], [5.066, 0.087, 28.434], [0.551, 7.879, 19.507], [5.691, 7.014, 23.207], [3.316, 3.924, 27.949], [5.026, 0.995, 24.657], [8.795, 1.228, 24.353], [1.565, 0.088, 28.432], [2.972, 9.418, 21.517], [5.066, 5.338, 28.435], [5.065, 9.218, 29.907], [8.564, 0.089, 28.434], [6.816, 3.923, 27.951], [1.818, 2.087, 15.838], [3.137, 8.75, 25.814], [1.564, 9.218, 29.905], [6.153, 9.3, 21.334], [5.897, 0.548, 18.242], [3.316, 9.172, 27.95], [10.316, 2.674, 29.535], [10.392, 3.756, 25.858], [1.565, 5.338, 28.435], [1.565, 6.778, 29.959], [3.342, 2.046, 24.388], [9.999, 4.124, 16.64], [7.862, 9.576, 21.241], [8.579, 5.022, 26.357], [9.891, 7.712, 18.143], [0.112, 7.422, 16.654], [7.491, 4.652, 24.171], [8.002, 3.46, 21.322], [3.362, 5.877, 25.561], [8.895, 9.058, 18.004], [10.152, 5.357, 24.461], [9.017, 6.347, 18.722], [1.432, 1.118, 13.39], [3.678, 9.545, 17.659], [4.976, 6.166, 24.656], [8.942, 4.389, 15.366], [5.936, 9.306, 16.12], [8.108, 5.821, 15.632], [9.894, 4.473, 13.761], [6.113, 7.885, 18.902], [3.783, 6.454, 18.438], [3.465, 5.48, 15.528], [5.03, 6.75, 19.542], [3.853, 2.37, 13.618], [4.188, 6.984, 15.337], [1.689, 3.571, 19.842], [5.051, 2.606, 26.032], [5.874, 5.31, 19.82], [8.689, 2.25, 22.39], [4.547, 4.393, 16.216], [10.458, 2.377, 24.268], [3.063, 0.652, 21.462], [9.649, 6.842, 12.771], [2.647, 10.086, 15.016], [3.45, 7.402, 23.89], [6.428, 3.673, 21.838], [8.446, 6.106, 24.55], [8.185, 0.257, 20.123], [3.038, 0.98, 19.821], [0.979, 5.203, 20.052], [4.356, 7.375, 21.075], [8.776, 8.145, 20.866], [8.885, 7.674, 25.621], [4.984, 10.379, 16.996], [1.685, 1.151, 22.382], [4.911, 7.827, 26.034], [2.832, 3.263, 21.078], [1.623, 10.29, 26.281], [2.078, 5.602, 16.455], [2.767, 1.242, 14.77], [2.131, 4.262, 24.038], [10.413, 10.332, 24.329], [5.492, 5.111, 26.234], [2.937, 4.82, 13.866], [0.88, 6.766, 22.492]]}, "structure_after_r2SCAN": {"cell_angstrom": [10.5, 10.5, 35.0], "elements": "O O Si O O O O O O O Si O O O Si Si O O Si Si O O Si Si O O Si O Si Si O Si Si Si Si Si O Si Si O Si O Si O O O O O Si O O O O O O Si O O O O O O O Si O O Si O O O O O Hf O O Hf O O O O O Hf Hf Hf O Hf O O O O Hf O O O Hf O O Hf Hf O O O O O O O Hf O O O Hf Hf Hf O O O O O O O O Hf O O O Hf Hf Hf O Hf O Hf O O Hf O O O O Hf Hf Hf O O O Tc O Tc O O Tc O O O O O O Tc Tc O O O O O Tc Tc O O Tc O O O O O Tc O O O O Tc O O O O O O Tc O O O O O Tc O O O O O", "tags": "010111010010110100001001011111000111000000000101000011110111110111111000211212212211112222212211112211211212211121122121221121121222211211221221111111111111111111111111111111111111111111111111111111", "positions_angstrom": [[8.918, 8.432, 8.219], [2.968, 10.114, 12.084], [9.775, 1.052, 6.986], [5.383, 0.698, 10.884], [7.854, 10.319, 9.988], [7.844, 3.13, 15.114], [4.837, 8.443, 7.817], [0.588, 5.336, 11.355], [6.283, 1.078, 8.433], [0.777, 1.049, 6.398], [6.642, 8.034, 11.743], [5.702, 6.305, 5.389], [0.68, 0.445, 10.945], [4.787, 6.547, 9.815], [7.134, 6.383, 6.261], [1.365, 10.443, 12.323], [3.78, 4.45, 5.134], [2.109, 9.531, 5.273], [1.842, 8.138, 6.115], [5.511, 2.351, 7.787], [7.907, 8.696, 12.573], [2.535, 3.349, 7.088], [4.111, 5.93, 5.785], [7.867, 3.905, 10.217], [6.579, 3.515, 7.565], [9.673, 8.519, 10.657], [0.5, 1.481, 9.735], [4.456, 4.584, 11.766], [9.523, 8.406, 12.268], [8.414, 8.825, 9.686], [4.159, 5.885, 7.408], [8.142, 3.76, 7.287], [2.794, 3.078, 8.657], [1.241, 4.008, 10.752], [3.429, 3.821, 12.744], [9.78, 5.346, 12.311], [8.94, 2.442, 6.686], [2.239, 0.499, 5.971], [9.228, 8.556, 6.629], [8.087, 7.658, 5.859], [5.133, 6.892, 8.252], [8.111, 5.044, 6.262], [3.501, 2.99, 5.823], [4.367, 2.756, 8.856], [4.866, 2.257, 6.313], [0.083, 2.927, 10.365], [2.849, 6.98, 5.466], [6.456, 4.661, 10.13], [3.508, 9.333, 8.147], [3.264, 0.193, 7.253], [6.653, 6.576, 7.803], [2.259, 8.384, 7.684], [7.169, 7.913, 10.191], [9.876, 5.4, 20.869], [2.164, 3.333, 11.879], [4.301, 9.979, 11.137], [0.204, 7.961, 6.171], [2.2, 4.33, 9.486], [7.501, 2.335, 10.482], [6.205, 6.504, 12.087], [5.255, 8.866, 11.822], [0.284, 9.297, 12.846], [8.663, 4.085, 8.798], [6.739, 0.983, 10.002], [3.604, 9.645, 9.71], [8.607, 4.634, 11.461], [5.452, 5.581, 10.965], [1.965, 1.753, 9.101], [4.6, 1.592, 15.667], [9.102, 10.183, 6.376], [2.8, 1.732, 5.041], [9.939, 0.973, 8.605], [10.772, 8.333, 29.199], [6.406, 9.952, 23.685], [1.805, 8.284, 25.167], [7.271, 3.085, 29.201], [1.832, 5.55, 26.021], [2.024, 4.378, 29.573], [3.771, 1.61, 27.812], [5.614, 10.755, 25.972], [10.77, 9.584, 27.615], [3.771, 3.084, 29.199], [5.224, 9.021, 22.19], [2.114, 6.597, 23.924], [7.274, 7.296, 24.897], [7.328, 3.884, 25.55], [9.022, 1.939, 29.626], [3.771, 6.86, 27.814], [7.272, 6.86, 27.813], [9.02, 9.628, 29.573], [9.022, 5.747, 28.101], [8.869, 10.611, 25.739], [10.772, 6.862, 27.81], [2.02, 1.937, 29.624], [10.752, 9.544, 25.533], [7.295, 2.257, 24.033], [2.09, 2.968, 25.843], [2.087, 1.595, 24.338], [3.772, 8.334, 29.2], [5.521, 1.938, 29.625], [3.706, 10.556, 24.033], [8.596, 3.387, 19.342], [10.771, 1.611, 27.813], [5.046, 1.022, 21.862], [9.147, 2.91, 25.654], [5.522, 7.188, 29.625], [3.717, 4.197, 25.346], [7.27, 9.583, 27.617], [10.77, 4.335, 27.619], [8.922, 10.537, 22.528], [7.137, 9.318, 25.486], [11.179, 6.958, 20.438], [7.273, 8.332, 29.2], [1.014, 3.061, 19.756], [5.176, 5.108, 23.627], [5.517, 4.378, 29.574], [9.018, 4.38, 29.575], [3.175, 3.628, 18.143], [7.272, 1.61, 27.814], [8.852, 7.224, 22.674], [9.024, 7.187, 29.626], [5.521, 0.497, 28.1], [1.532, 8.463, 19.188], [6.174, 7.34, 22.813], [3.771, 4.334, 27.615], [5.454, 1.422, 24.283], [9.296, 1.716, 23.973], [2.02, 0.498, 28.098], [3.329, 9.614, 21.368], [5.521, 5.748, 28.101], [5.521, 9.628, 29.574], [9.02, 0.499, 28.1], [7.271, 4.333, 27.617], [2.003, 2.426, 15.773], [3.606, 9.21, 25.477], [2.019, 9.628, 29.571], [6.94, 9.58, 20.969], [6.539, 1.458, 17.804], [3.772, 9.582, 27.616], [10.772, 3.084, 29.201], [10.884, 4.196, 25.517], [2.021, 5.748, 28.101], [2.02, 7.187, 29.626], [3.83, 2.567, 23.966], [10.085, 3.876, 16.512], [8.632, 9.94, 20.939], [9.055, 5.45, 26.009], [10.955, 8.341, 17.762], [1.247, 8.188, 16.296], [7.902, 5.078, 23.87], [8.734, 4.013, 20.877], [3.798, 6.395, 25.219], [9.908, 9.65, 17.654], [10.615, 5.819, 24.054], [10.143, 6.892, 18.286], [1.505, 1.1, 13.477], [4.604, 9.997, 17.615], [5.44, 6.659, 24.338], [9.026, 4.311, 15.287], [6.661, 10.093, 15.771], [8.301, 5.779, 15.657], [9.968, 4.474, 13.68], [6.97, 8.49, 18.395], [4.616, 7.12, 17.749], [3.622, 5.756, 15.376], [5.828, 7.35, 18.904], [3.879, 2.432, 13.468], [4.038, 7.323, 14.916], [2.473, 3.899, 19.641], [5.508, 2.99, 25.694], [6.633, 5.89, 19.124], [9.176, 2.752, 22.022], [4.97, 4.894, 15.908], [10.956, 2.856, 23.921], [3.416, 0.848, 21.188], [9.635, 6.874, 12.77], [2.813, 10.359, 15.354], [4.011, 7.947, 23.544], [7.22, 4.543, 21.332], [8.922, 6.51, 24.188], [8.924, 0.66, 19.854], [3.255, 1.093, 19.543], [2.101, 5.644, 19.84], [5.09, 7.894, 20.464], [9.648, 8.568, 20.575], [9.434, 8.05, 25.158], [5.638, 11.012, 16.74], [2.062, 1.44, 22.075], [5.374, 8.231, 25.728], [3.542, 3.33, 20.861], [2.036, 10.718, 25.996], [2.393, 5.743, 16.524], [2.87, 1.428, 14.774], [2.566, 4.748, 23.704], [10.896, 10.826, 24.04], [5.887, 5.506, 25.919], [2.944, 4.888, 13.874], [1.437, 7.283, 22.15]]}, "run_times": ["melt and quench of 2 cells with the learned potential PET-MAD, 64 runs (198 atoms): 2,517 to 8,341 s each on 4 vCPUs (AMD EPYC, Intel Xeon).", "r²SCAN relaxation, 91 runs (198 atoms): 390 to 1,770 s each on 16 vCPUs (AMD EPYC, Intel Xeon).", "HSE06 single point (198 atoms): 1,706 s on 16 vCPUs (AMD EPYC).", "r²SCAN relaxation, 2 runs (198 atoms): 1,779 to 1,845 s each on 16 vCPUs (AMD EPYC, Intel Xeon)."]}